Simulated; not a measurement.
{"formula": "NiO", "space_group": "Fm-3m", "property": "a magnetic insulator's quasiparticle gap, and each spin's band edges", "method": {"name": "spin-polarised G₀W₀, starting from the crystal as relaxed in r²SCAN+U (U = 2.4 eV on Ni)", "program": "VASP 6.6.1; our DFT code", "settings": {"start": "r²SCAN+U"}, "as_run": ["The shifts are those of like states in self-consistent r²SCAN+U, at the edges' k-points and others near them in energy. That run has a U of 4 eV, starts from the collinear filling of the d orbitals, and tries no other."], "by_quantity": ["band gap, least direct gap: G₀W₀ from r²SCAN+U", "band gap: G₀W₀ from r²SCAN+U with spin–orbit coupling"], "spin_orbit_shift_from": {"band gap": "r²SCAN+U"}, "in_general": "One step of many-body perturbation theory corrects each spin's band edges, in the ground state's magnetic order. Multiplets and phonons are left out, as is spin–orbit coupling unless named. Against 15 magnets' measured, mostly optical gaps, G₀W₀ from r²SCAN missed by 0.35 eV on average. From HSE06 it was near for Mn²⁺, and otherwise 0.8–1.8 eV too wide. In one more, nearly gapless in r²SCAN, both were far too narrow. VASP calculates every self-energy. Our own scripts extrapolate its results in mesh and basis, carry the basis's effect from state to state by a fit, interpolate between k-points, and add spin–orbit shifts from r²SCAN+U, or else PBEsol+U.", "caveats": ["In tests on several magnets, a second GW code with other pseudopotentials gave gaps up to 0.6 eV wider or narrower, which the stated numerical error doesn't cover."]}, "notes": ["G₀W₀ from r²SCAN+U, by VASP, on its structure and magnetic order from r²SCAN+U, with the screening's full dependence on frequency and without spin–orbit coupling or phonons. The start has a U of 2.4 eV on Ni, on which the result depends. G₀W₀'s self-energy takes that term's place."], "caution": "Some of these results are doubtful; see the notes after them.", "values": {"band_gap_by_G₀W₀_from_r²SCAN+U_in_eV": 4.4, "least_direct_gap_within_one_spin_by_G₀W₀_from_r²SCAN+U_in_eV": 4.85, "splitting_of_the_conduction_edge_between_the_spins_by_G₀W₀_from_r²SCAN+U_in_eV": 0, "splitting_of_the_valence_edge_between_the_spins_by_G₀W₀_from_r²SCAN+U_in_eV": 0, "edges_in_opposite_spins_by_G₀W₀_from_r²SCAN+U": false, "band_gap_of_the_r²SCAN+U_run_from_which_G₀W₀_starts_in_eV": 3.47, "margin_from_the_conduction_edge_up_to_the_lowest_empty_d_level_by_G₀W₀_from_r²SCAN+U_in_eV": 0.5, "band_gap_by_G₀W₀_from_r²SCAN+U_with_spin–orbit_coupling_in_eV": 4.4, "splitting_of_the_conduction_edge_between_the_spins_by_G₀W₀_from_r²SCAN+U_with_spin–orbit_coupling_in_eV": 0, "margin_from_the_conduction_edge_up_to_the_lowest_empty_d_level_by_G₀W₀_from_r²SCAN+U_with_spin–orbit_coupling_in_eV": 0.5}, "structure": {"cell": {"a": 4.183}, "sites": [["Ni", "4a", 0, 0, 0], ["O", "4b", 0.5, 0.5, 0.5]], "relaxed_in": "r²SCAN+U (U = 2.4 eV on Ni)", "starting_structure": "a measured one from the Crystallography Open Database"}, "notes_on_the_results": {"notes": ["Band gap by G₀W₀: 4.40 eV, indirect. The least direct gap is 4.85 eV. That is in the zone of the magnetic cell, which is twice as large as the crystal's primitive cell and folds its bands. In r²SCAN+U the conduction-band bottom lies elsewhere.", "By their charge within the atoms' spheres, at the nearest k-points that were calculated, the states at the top are 50% O p and 38% Ni d, and those at the bottom 26% O s and 25% Ni s. At the k-points that were calculated, the lowest empty level with 35% or more of its charge in d orbitals lies 0.50 eV above the bottom. It has 78% in them, with most on Ni. In r²SCAN+U that margin is 0.16 eV. In these runs r²SCAN+U's own gap is 3.47 eV. The electrons' permittivity ε∞, in the RPA on r²SCAN+U's orbitals, is 5.2 on the finest mesh, and 4.7 on the one before. The quasiparticles' weights Z are 0.75 at the top and 0.81 at the bottom.", "Convergence: meshes of 16 and 32 k-points, with the screening and the empty bands cut off at 100 eV, put the two edge states 4.08 eV apart. Extrapolating the mesh changes that by −0.03 eV, and extrapolating the basis by +0.35 eV. These steps are numerical, and only their sum is G₀W₀'s gap. The basis's effect was found on a coarse mesh, with cutoffs of up to 400 eV, and carried to these states by a fit on their orbitals. The gap's numerical error is about ±0.19 eV, mostly from interpolating between the mesh's k-points.", "With spin–orbit coupling and the spins along c, the gap is 4.40 eV and the lowest empty d level lies 0.50 eV above the bottom. The shifts are those of like states in self-consistent r²SCAN+U, at the edges' k-points and others near them in energy. That run has a U of 4 eV, starts from the collinear filling of the d orbitals, and tries no other."], "on_the_method": {"caveats": ["Its least direct gap is in the zone of its magnetic cell, which is larger than the crystal's primitive cell and folds its bands, so an indirect gap can appear direct.", "The gap's numerical error is about ±0.19 eV, mostly from interpolating between the mesh's k-points."], "uncertainty_of_the_calculation": {"band gap": "0.19 eV"}}}, "run_times": {"this_calculation": ["Our DFT code, r²SCAN+U single point with band energies (4 atoms, 1,323 k-points, bands at 4 k-points, spin-polarised): 16 s on 4 vCPUs (Intel Xeon)."]}}